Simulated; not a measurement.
{"formula": "C10H8Cl2N2OPb", "space_group": "C2", "property": "band gap", "method": {"name": "HSE06, without phonons or spin–orbit coupling, but for the values that name the coupling", "program": "dft", "known_error": "In our tests on 150 semiconductors to which it gave 1 to 4 eV, HSE06 missed the measured gap by 0.3 eV on average, and was up to about 1 eV too narrow in ionic ones."}, "notes": ["HSE06's band edges were sought on its k-mesh, at points where the ground state's bands lie at or near their edges, and where its own levels pointed to a narrower gap. So a place that symmetry doesn't fix is usually taken from those bands, and is only rough.", "The change that spin–orbit coupling makes to the gap is from HSE06 made self-consistent with it.", "In our tests on five halides of Tl or Pb, HSE06's gap with the coupling was 0.4 to 1.0 eV narrower than the measured one.", "Coordinates of k are in the reciprocal axes of the conventional cell."], "values": {"band_gap_eV": 3.06, "gap_type": "indirect", "valence_top_at": "near k = (0.47, 0.24, 0.41)", "conduction_bottom_at": "zone-boundary point k = (1, 0, −0.5)", "least_direct_gap_eV": 3.13, "least_direct_gap_at": "near k = (0.92, 0.19, 0.42)", "band_gap_with_spin_orbit_eV": 3.02, "least_direct_gap_with_spin_orbit_eV": 3.09}, "structure": {"cell": {"a": 16.554, "b": 3.995, "c": 17.797, "beta": 94.62}, "sites": [["N", "4c", 0.1162, 0, 0.4104], ["N", "4c", 0.1688, 0.0052, 0.8957], ["H", "4c", 0.04, 0.7476, 0.332], ["H", "4c", 0.077, 0.1883, 0.8219], ["H", "4c", 0.1186, 0.8704, 0.2252], ["H", "4c", 0.1392, 0.9753, 0.7084], ["H", "4c", 0.1668, 0.0767, 0.1405], ["H", "4c", 0.1992, 0.2623, 0.4799], ["H", "4c", 0.213, 0.911, 0.6208], ["H", "4c", 0.2366, 0.3041, 0.0355], ["Pb", "2a", 0, 0.0919, 0], ["Pb", "2b", 0, 0.8841, 0.5], ["C", "4c", 0.0953, 0.8948, 0.3402], ["C", "4c", 0.1402, -0.0342, 0.2801], ["C", "4c", 0.1331, 0.0477, 0.825], ["C", "4c", 0.1696, 0.9276, 0.7636], ["C", "4c", 0.1846, 0.1777, 0.4224], ["C", "4c", 0.2109, 0.1571, 0.2915], ["C", "4c", 0.2236, 0.2059, 0.1533], ["C", "4c", 0.2334, 0.2603, 0.3655], ["C", "4c", 0.2386, 0.8288, 0.9067], ["C", "4c", 0.2439, 0.7588, 0.7725], ["O", "4c", 0.1385, 0.1428, 0.9538], ["Cl", "4c", 0.0395, 0.5983, 0.1137], ["Cl", "4c", 0.0824, 0.355, 0.595]], "relaxed_in": "r²SCAN+rVV10", "starting_structure": "a measured one from the Crystallography Open Database"}, "ground_state": {"method": "r²SCAN+rVV10", "program": "dft", "energy_above_hull_meV_per_atom": 278, "band_gap_eV": 2.41, "band_gap_with_spin_orbit_eV": 2.38, "magnetic_order": "none"}, "run_times": {"this_property": ["HSE06 single point with band energies (48 atoms, 20 k-points, bands at 5 k-points): 86 s on 32 vCPUs (AMD EPYC).", "HSE06 single point with band energies (48 atoms, 12 k-points, bands at 4 k-points): 76 s on 16 vCPUs (AMD EPYC).", "HSE06+SOC single point with band energies (48 atoms, 12 k-points, bands at 4 k-points): 28 min on 8 vCPUs (AMD EPYC).", "Together these used 4.9 vCPU-hours."]}}